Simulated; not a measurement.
{"formula": "Mn2VO9", "space_group": "P2_1", "property": "orbital make-up of the electronic states", "method": {"name": "r²SCAN+U+rVV10 (U = 1.7 eV on Mn and 1 eV on V), with Löwdin's projections of the states", "program": "our DFT code", "known_error": "In our tests on eleven compounds of Cr to Ni, VASP's U, which acts on other orbitals than our DFT code's, gave the d states 1 to 9 points more of the valence edge, in one made the lowest empty state another band's, and moved the d states' centre up by up to 0.4 eV and the anion's p down by up to 0.6 in the five where those were compared, while another choice of orbitals often changes a share by 10 to 60% of itself."}, "notes": ["Our DFT code projects the states on free atoms' orbitals, made orthogonal by Löwdin's method, and our own script averages over energy, so counts and shares are approximate.", "A shell's centre is the mean energy of the middle 80% of its filled states, over all its element's atoms, and its marks are the means around their 10% and 90% points. Its count includes its share of the bonds, so a formally empty shell has one too.", "What a shell has below the lowest energy that is counted, as in the 2s bands of N, O and F, is left out, so its count can be short.", "Energies are from the valence-band top, and states are counted down to −12 eV. A shell may have gaps between its marks, so its centre is a mean and needn't be a level. Weight in a distant band can pull a mark far out, and the centre too.", "The U lowers the filled states of the shell that it acts on and raises the empty ones, so these figures depend on its size.", "The shares of the highest filled and the lowest empty state are means over any states that are degenerate with them. Those within 0.3 eV can differ, since a flatter band nearby can outweigh that state.", "The rest of the states lies in shells that aren't named, such as most elements' outer s, or in no orbital, as between the atoms. Most metals' empty p shells aren't projected on, so their neighbours' counts and shares take in part of that weight.", "The remaining notes are on the crystal's structure and ground state.", "In our tests on oxides, the gap in r²SCAN with a U missed measured ones by 0.5 eV on average, and was about as often too wide as too narrow.", "r²SCAN+U+rVV10 can choose the wrong magnetic order, or give one to a crystal that really has none.", "With a U, an order of the d orbitals can distort a crystal far more than it really does."], "caution": "The crystal's structure or ground state is in some doubt; see the notes after the results.", "structure": {"cell": {"a": 5.194, "b": 8.886, "c": 7.492, "beta": 109.95}, "sites": [["Mn", "2a", 0.0064, 0, 0.4797], ["Mn", "2a", 0.2721, 0.1694, 0.0672], ["V", "2a", 0.3717, 0.5878, 0.2349], ["O", "2a", 0.0329, 0.6626, 0.6038], ["O", "2a", 0.0634, 0.6218, 0.0304], ["O", "2a", 0.1084, 0.3826, 0.6831], ["O", "2a", 0.1464, 0.4839, 0.3619], ["O", "2a", 0.3048, 0.3461, 0.0898], ["O", "2a", 0.3338, 0.9666, 0.5862], ["O", "2a", 0.4022, 0.1071, 0.9018], ["O", "2a", 0.4026, 0.0767, 0.2533], ["O", "2a", 0.4153, 0.7387, 0.3489]], "relaxed_in": "r²SCAN+U+rVV10 (U = 1.7 eV on Mn and 1 eV on V)", "starting_structure": "a guess, made by putting other elements into another crystal's structure, and relaxing or resizing it with learned potentials"}, "values": {"filled_shells": {"Mn 3d": {"electrons_per_atom": 4.7, "centre_eV": -5.14, "lower_mark_eV": -6.0, "upper_mark_eV": -2.9}, "V 3d": {"electrons_per_atom": 2.9, "centre_eV": -3.98, "lower_mark_eV": -5.9, "upper_mark_eV": -2.1}, "O 2p": {"electrons_per_atom": 4.6, "centre_eV": -3.23, "lower_mark_eV": -5.7, "upper_mark_eV": -1.2}}, "shares_within_0.3_eV_of_the_valence_band_top_percent": {"O 2p": 57, "Mn 3d": 32, "V 3d": 9, "the rest": 2}, "shares_within_0.3_eV_of_the_conduction_band_bottom_percent": {"O 2p": 48, "Mn 3d": 42, "V 3d": 8, "the rest": 2}, "shares_of_the_highest_filled_state_percent": {"O 2p": 61, "Mn 3d": 31, "V 3d": 6, "the rest": 2}, "shares_of_the_lowest_empty_state_percent": {"O 2p": 50, "Mn 3d": 43, "V 3d": 5, "the rest": 2}}, "ground_state": {"method": "r²SCAN+U+rVV10", "program": "our DFT code", "energy_above_hull_meV_per_atom": 409, "magnetic_order": "antiferromagnetic"}, "notes_on_the_results": {"notes": ["The remaining notes are on the crystal's structure and ground state.", "The crystal's relaxation began in space group Cmc2_1 with 24 atoms in the primitive cell, and didn't keep that symmetry.", "The electrons with a U may settle in several states, and this is the lowest that a search found in this cell."]}, "run_times": {"this_property": ["Our DFT code, r²SCAN+U+rVV10 single point with density of states (48 atoms, 48 k-points, 336-point k-mesh for the density of states, spin-polarised): 7.8 min on 16 vCPUs (AMD EPYC)."]}}